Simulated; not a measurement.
{"formula": "FrLiZnPo2", "space_group": "I-4m2", "property": "refractive index and optical absorption", "method": {"name": "r²SCAN with spin–orbit coupling, by independent particles, with the shift that would give HSE06's gap without the coupling, and without excitons, local fields or phonons", "program": "dft", "known_error": "In our tests it missed 15 measured gaps of compounds of Tl, Pb or Bi by 0.4 eV on average, mostly too low, and eight refractive indices were 4% too high."}, "notes": ["Each transition is smeared by 0.1 eV, which limits how well an onset is placed.", "The remaining notes are on the crystal's structure and ground state.", "Nearly all the compounds of Fr and Po from which the hull is built are copies of like elements' compounds, so a missing competing phase is likelier than usual.", "The ground state's two gaps alone don't show whether spin–orbit coupling has inverted the bands.", "Without spin–orbit coupling, the gap in r²SCAN+rVV10 of a compound of Pb, Bi or Po can be far wider than the real one, as it is in PbTe and Bi₂Te₃.", "With spin–orbit coupling a gap in r²SCAN+rVV10 is usually too narrow, unless the bands are inverted, so it needn't be nearer the real one than the gap without."], "caution": "Some of these results are doubtful; see the notes after them.", "structure": {"cell": {"a": 4.593, "c": 15.978}, "sites": [["Fr", "2a", 0, 0, 0], ["Li", "2c", 0, 0.5, 0.25], ["Zn", "2d", 0, 0.5, 0.75], ["Po", "4e", 0, 0, 0.3521]], "relaxed_in": "r²SCAN+rVV10", "starting_structure": "a guess, made by putting other elements into another crystal's structure, with its cell estimated from like compounds, by learned potentials and a fit to DFT's volumes"}, "values": {"refractive_index_at_long_wavelengths": 2.84, "electronic_permittivity": 8.08, "refractive_index_at_589_nm": 3.02, "refractive_index_at_589_nm_by_polarisation": {"across c": 3.12, "along c": 2.82}, "birefringence_at_long_wavelengths": 0.119, "birefringence_at_589_nm": 0.304, "abbe_number": null, "onset_of_direct_absorption_at_1_per_μm_eV": 0.72, "onset_above_band_gap_eV": 0.11, "onset_of_direct_absorption_at_10_per_μm_eV": 1.96, "direct_absorption_at_589_nm_per_μm": 14, "efficiency_of_an_ideal_solar_cell_0.5_μm_thick_by_direct_absorption_percent": 17.9}, "ground_state": {"method": "r²SCAN+rVV10", "program": "dft", "energy_above_hull_meV_per_atom": 0, "magnetic_order": "none"}, "notes_on_the_results": {"notes": ["Every transition is moved up by 0.24 eV, which without the coupling would make the least direct gap 1.34 eV, as in HSE06. The coupling narrows r²SCAN's least direct gap by 0.73 eV, to 0.36 eV, which the shift makes 0.61 eV. It narrows r²SCAN's band gap by 0.73 eV, and the same change turns the 1.34 eV in HSE06 into 0.61 eV.", "The absorption at 589 nm is rough: near that height above the edge, a sum on this k-mesh without the coupling is up to 20% off the converged absorption. The absorption that is given below without the coupling is the converged one.", "The polarisations' onsets lie close together: their spread, from where one reaches 1 per μm to where all do, is 0.04 eV.", "Up to 8 eV, the mean ε₂, smoothed by 0.1 eV, has a peak of 9.3 at 4.1 eV.", "Light of 589 nm lies above the direct gap, so the index there is the real part of a complex one, which we haven't tested and which can change fast with the wavelength. The mean index doesn't rise from 656 nm to 486, where it is 3.08 and 3.01, so it has no Abbe number.", "Sunlight (AM1.5G) offers 62.0 mA/cm² above the band gap of 0.61 eV, of which a film 500 nm thick on a mirror, with no reflection at its front, absorbs 58.0. With only the radiative loss of a perfect absorber with that gap, a film's efficiency would be 17.9%.", "Without the coupling, by the same functional and shift, absorption would reach 1 per μm at 1.42 eV, which is 0.08 eV above its band gap of 1.34 eV; the spread between polarisations would be 0.09 eV; at 589 nm the absorption would be 5.1 per μm and the index 2.96; a film's efficiency would be 30.3%.", "HSE06's own gap with the coupling is 0.49 eV, where this spectrum takes 0.61."]}, "run_times": {"this_property": ["r²SCAN single point, 2 runs (5 atoms): 8 s (75 k-points) and 16 s (243 k-points) on 4 vCPUs (Intel Xeon).", "r²SCAN single point with band energies, 2 runs (5 atoms, 75 k-points): 9 s (bands at 3 k-points) and 21 s (bands at 54 k-points) on 4 vCPUs (Intel Xeon).", "HSE06 single point with band energies (5 atoms, 147 k-points, bands at 2 k-points): 24 s on 16 vCPUs (AMD EPYC).", "r²SCAN+SOC single point with band energies (5 atoms, 75 k-points, with a search for the band edges over many further k-points): 53 s on 16 vCPUs (Intel Xeon).", "r²SCAN+SOC ground state and band symmetries (5 atoms, 6×6×6 k-mesh): 34 s on 16 vCPUs (Intel Xeon).", "r²SCAN+SOC single point with independent-particle optics (5 atoms, 243 k-points, 15,552-point k-mesh for the optics, 60 empty bands): 25 min on 32 vCPUs (Intel Xeon).", "r²SCAN single point with independent-particle optics (5 atoms, 243 k-points, 15,552-point k-mesh for the optics, 30 empty bands): 8.9 min on 16 vCPUs (Intel Xeon).", "r²SCAN single point with independent-particle optics (5 atoms, 100 k-points, 30 empty bands, k·p interpolation between the k-points): 1.9 min on 4 vCPUs (Intel Xeon).", "Together these used 16 vCPU-hours."]}}